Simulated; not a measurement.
{"formula": "MgPt2Ga", "space_group": "I4/mmm", "property": "orbital make-up of the electronic states", "method": {"name": "r²SCAN, with Löwdin's projections of the states", "program": "our DFT code", "known_error": "In our tests on 61 crystals, our DFT code and VASP agreed within 0.05 eV on a centre and 1 point on a share nine times in ten, but another choice of orbitals often changes a share by 10 to 60% of itself, and typically moves a centre by 0.1 eV, or by 0.3 for an early metal's d and 0.7 for a metal's p."}, "notes": ["Our DFT code projects the states on free atoms' orbitals, made orthogonal by Löwdin's method, and our own script averages over energy, so counts and shares are approximate.", "A shell's centre is the mean energy of the middle 80% of its filled states, over all its element's atoms, and its marks are the means around their 10% and 90% points. Its count includes its share of the bonds, so a formally empty shell has one too.", "Energies are from the Fermi level, and states are counted down to −12 eV, or −17 for Ga 4s and Ga 4p. A shell may have gaps between its marks, so its centre is a mean and needn't be a level. Weight in a distant band can pull a mark far out, and the centre too.", "Densities of states are of both spins, and are converged to about 5%, except beside narrow peaks and in dips. Those at the Fermi level are averaged over about 0.1 eV, so beside a steep edge they take in its tail.", "The rest of the states lies in shells that aren't named, such as most elements' outer s, or in no orbital, as between the atoms. Most metals' empty p shells aren't projected on, so their neighbours' counts and shares take in part of that weight.", "These states are calculated without spin–orbit coupling, which would split Pt 5d."], "values": {"filled_shells": {"Pt 5d": {"electrons_per_atom": 9.1, "centre_eV": -3.94, "lower_mark_eV": -6.0, "upper_mark_eV": -2.2}, "Ga 4s": {"electrons_per_atom": 1.3, "centre_eV": -7.63, "lower_mark_eV": -10.0, "upper_mark_eV": -1.8}, "Ga 4p": {"electrons_per_atom": 2.6, "centre_eV": -4.55, "lower_mark_eV": -7.5, "upper_mark_eV": -1.0}}, "states_at_the_fermi_level_per_eV_per_atom": 0.2, "mean_states_per_eV_per_atom_in_ranges_from_the_fermi_level": {"−1.5 to 0 eV": 0.23, "−0.3 to 0 eV": 0.19, "0 to 0.3 eV": 0.22, "0 to 1.5 eV": 0.34}, "shares_at_the_fermi_level_percent": {"Pt 5d": 36, "Ga 4p": 35, "Ga 4s": 7, "the rest": 21}, "states_at_the_fermi_level_per_eV_per_atom_of_its_element": {"Pt 5d": 0.14, "Ga 4s": 0.056, "Ga 4p": 0.28}}, "structure": {"cell": {"a": 4.057, "c": 7.258}, "sites": [["Mg", "2a", 0, 0, 0], ["Pt", "4d", 0, 0.5, 0.25], ["Ga", "2b", 0, 0, 0.5]], "relaxed_in": "r²SCAN", "starting_structure": "a calculated one from the Alexandria database"}, "ground_state": {"method": "r²SCAN", "program": "our DFT code", "energy_above_hull_meV_per_atom": 20, "magnetic_order": "none"}, "notes_on_the_results": {"notes": ["Within 1.5 eV of the Fermi level the density of states, per eV and atom and averaged over about 0.1 eV, is highest (0.62) at +0.60 eV. It stays above half of that from +0.43 to +1.28 eV. Within 1.5 eV of the Fermi level it is lowest (0.19) at −0.25 eV.", "The remaining notes are on the crystal's structure and ground state.", "The crystal's relaxation began in space group Fmmm with 4 atoms in the primitive cell, and ended within 0.03 Å of the higher symmetry of space group I4/mmm.", "Another structure of this formula, one from OQMD in space group P4/mmm, lies 14 meV per atom below the crystal."]}, "run_times": {"this_property": ["Our DFT code, r²SCAN single point with density of states (4 atoms, 10×10×10 k-mesh, 19×19×19 k-mesh for the density of states): 37 s on 4 vCPUs (Intel Xeon)."]}}